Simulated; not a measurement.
{"property": "adsorption energy", "adsorbate": "CO2", "adsorbate_name": "carbon dioxide", "adsorbate_formula": "CO2", "surface": "α-quartz SiO₂(0001) with 9.7 geminal silanols per nm²", "series": ["Adsorption of oxidants on α-quartz SiO₂(0001) with 9.7 geminal silanols per nm², changing the oxidant", "Adsorption of CO2 on hydroxylated SiO₂, changing its form and face"], "definition": "The energy of the slab with one adsorbate, less those of the relaxed clean slab and the free adsorbate, so that a negative one means binding. It has no zero-point, thermal or spin–orbit term.", "method": "Plane-wave PAW DFT, with a dipole correction and Gaussian smearing of 0.01 eV, extrapolated to none. r²SCAN+rVV10 relaxed the slabs at a cutoff of 570 eV with the Γ point. rev-vdW-DF2, RPBE-D3, HSE06-D3 and ωB97M-V are self-consistent single points on those structures, at 510 eV (570 for ωB97M-V). D3 is the dftd3 library's, with zero damping for RPBE and Becke–Johnson damping for HSE06. The free adsorbate is in a box, at Γ. The DFT code's cutoffs are the middle of a smooth edge, and its single points have its search for lower electronic states. The slab's runs have no spin, and that with the adsorbate was tested for a magnetic state.", "slab": "The slab was cut from the bulk crystal, with five planes of Si. Its lowest layers are held at the bulk's places, and their cut bonds are capped with OH. Its top was annealed with the learned potential PET-MAD-S 1.6, and r²SCAN+rVV10 then chose among several forms. Its cell has 35 Si, 84 O and 28 H, and one adsorbate on one side, which is 0.70 per nm².", "search": "The learned potential PET-MAD with D3 proposed poses from 80 starts and 24 further moves. DFT took a few steps in 10 trials, and went on to relax 4. The search was for the whole molecule, and didn't look for its reactions, whose products may lie much lower. Starts were put in contact, so a barrier may lie between the gas and a structure here.", "known_errors": "Against 14 measured energies of small molecules on hydroxylated silica, r²SCAN+rVV10 failed our check. It missed them by 0.51 eV on average (95% of their mean), mostly binding too strongly, and changes between like cases by 0.30 eV (326%). The other methods' errors in the energies were 83% in rev-vdW-DF2, 78% in RPBE-D3, 101% in HSE06-D3 and 93% in ωB97M-V. All but one of those cases set a powder against the best site of a small patch of glass, which has deep hollows and strained Si. They leave out additions across a Si–O bond, by a rule made after the first results. On quartz, the one crystal, r²SCAN+rVV10's error was 5%. In 76 adsorptions of molecules on silicon and, less often, its oxide and nitride, mostly weak ones, the mean differences from our values corrected to CCSD(T) were 8% (0.05 eV) for r²SCAN+rVV10, 10% for rev-vdW-DF2, 12% for ωB97M-V, 15% for RPBE-D3 and 17% for HSE06-D3. In 70 random cases, two searches that were at least as thorough as this one differed by over 0.05 eV in five (by up to 1.2 eV, or about 50%), and in a sixth only one of them found a minimum with the molecule whole. So a lower structure is missed in a few per cent or more. In 25 cases, 1.3 to 2 times the area moved the energy by 0.02 eV on average (1%), and 0.19 at most. In 27 cases on nine crystalline faces, a slab half as thick again moved it by 0.01 eV on average (1%) and 0.08 at most, but on rutile TiO₂(110) the thickness moved it by up to 0.3 eV (12%).", "adsorption_energy_eV": {"r²SCAN+rVV10": -0.26, "rev-vdW-DF2": -0.18, "RPBE-D3": -0.18, "HSE06-D3": -0.2, "ωB97M-V": -0.24}, "agreement": "The 5 functionals agree on the sign. They span 0.08 eV, or 31% of r²SCAN+rVV10's value.", "in_r²SCAN+rVV10": {"geometry": {"about": "A bond here is a distance within 0.4 Å of the sum of two covalent radii, or 0.3 Å with H.", "binding": "No atom of it is within bonding distance of the surface, and it has no ordinary hydrogen bond.", "pair_that_comes_nearest_to_a_bond_ang": {"adsorbate C to surface O": 2.91}, "height_of_its_lowest_O_over_the_outermost_O_ang": 1.59, "its_most_changed_bonds_free_and_adsorbed_ang": {"C–O": [[1.16, 1.163], [1.16, 1.158]]}, "largest_move_in_the_slab_but_for_H_ang": {"O": 0.03}, "shortest_distance_to_its_periodic_images_ang": 11.27}, "parts_of_the_energy_eV": {"straining_the_slab": 0.01, "straining_the_adsorbate": 0.0, "joining_the_two_in_those_shapes": -0.27}, "rVV10's_term_within_the_whole_eV": -0.12, "bader_charges_e": {"net_on_the_adsorbate's_atoms": -0.01}, "dipole_of_the_free_adsorbate_debye": 0.0, "shift_of_the_vacuum_level_on_adsorption_eV": -0.01, "vibrations": {"about": "Harmonic and unscaled. The slab is fixed. Modes against the surface are rough, and those under 100 cm⁻¹ aren't listed.", "free_per_cm": [2416, 1361, 668, 668], "adsorbed_per_cm": [2412, 1360, 664, 656], "change_of_zero_point_energy_on_adsorption_eV": 0.02}, "structure": {"about": "In Å, from the slab's nearest atom, with z along the outward normal.", "cell_ang": [[12.878, 0.0, 0.0], [-6.439, 11.153, 0.0], [0.0, 0.0, 26.0]], "adsorbate": ["O -4.02 1.03 2.90", "C -3.17 0.66 2.21", "O -2.31 0.29 1.52"], "nearest_atoms_of_the_slab": ["H 0.00 0.00 0.00", "H -1.27 -1.96 0.10", "H -4.63 1.56 -0.10", "O -4.93 -0.20 0.06", "H -2.21 2.80 0.03", "O -2.76 -0.21 -1.45", "O -4.21 2.43 -0.23", "O -0.32 -1.78 0.08", "O -1.25 3.00 0.06", "O 0.42 0.85 -0.23", "Si -4.01 -1.10 -0.96", "O -3.29 -2.36 -0.23", "H -5.88 -0.39 0.05", "Si -0.33 2.09 -0.94"]}}, "orbital_levels_from_the_vacuum_eV": {"about": "A thin slab's edges differ from a thick crystal's, and may be those of either face. An empty level within 1.2 eV of the vacuum is left out.", "r²SCAN+rVV10": {"clean_slab_over_the_whole_zone": {"highest_filled": -8.37, "lowest_empty": -1.91}, "free_adsorbate": {"highest_filled": -9.39}, "with_the_adsorbate_on_the_mesh": {"highest_filled": -8.36, "lowest_empty": -1.9, "shares_of_those_on_the_adsorbate": [0.0, 0.01]}}, "HSE06": {"clean_slab_over_the_whole_zone": {"highest_filled": -9.29, "lowest_empty": -1.64}, "free_adsorbate": {"highest_filled": -10.29}, "with_the_adsorbate_on_the_mesh": {"highest_filled": -9.28, "lowest_empty": -1.64, "shares_of_those_on_the_adsorbate": [0.0, 0.02]}}}, "runs_below": "They are those on the slab with its adsorbate, and any that ran out of memory. The references' had like inputs, and are left out with their warnings. The first steps were stopped after six on purpose, which the DFT code can call a failure.", "run_times": ["search for poses with the learned potential PET-MAD-S 1.6.0 and D3 (150 atoms): 1,561 s on 16 vCPUs (AMD EPYC).", "r²SCAN+rVV10 first steps from several poses in the DFT code, 3 runs (150 atoms): 168 to 451 s each on 8 vCPUs (AMD EPYC).", "r²SCAN+rVV10 relaxation, 3 runs (150 atoms): 36 to 123 s each on 8 vCPUs (AMD EPYC, Intel Xeon).", "r²SCAN+rVV10 forces at displaced structures, for vibrations, in the DFT code (150 atoms): 560 s on 8 vCPUs (AMD EPYC).", "r²SCAN+rVV10 single point, 2 runs (150 atoms): 96 to 105 s each on 8 vCPUs (AMD EPYC).", "rev-vdW-DF2 and RPBE single points (150 atoms): 56 s on 8 vCPUs (AMD EPYC).", "HSE06 single point (150 atoms): 15 s on one H200.", "ωB97M-V single point (150 atoms): 25 s on one H200."]}